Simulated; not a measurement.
{"formula": "SrP2O6", "space_group": "P2_1/c", "property": "band gap under pressure", "method": {"name": "r²SCAN, from cells of slightly less and more volume with the shape and atoms relaxed, at 0 K", "program": "dft", "known_error": "In our tests of r²SCAN on nine mostly stiff crystals without moments, the gap's dE/d ln V was on average 1.0 eV from the measured one and its dE/dP 7 meV per GPa, though a soft crystal's error per GPa can be many times that."}, "notes": ["The remaining notes are on the crystal's structure and ground state.", "The gap in r²SCAN is typically 20 to 30% too narrow, by our tests."], "caution": "The crystal's structure or ground state is in some doubt; see the notes after the results.", "structure": {"cell": {"a": 4.505, "b": 10.923, "c": 10.41, "beta": 91.67}, "sites": [["Sr", "4e", 0.0294, 0.1926, 0.0138], ["P", "4e", 0.0698, 0.5125, 0.7834], ["P", "4e", 0.4358, 0.6519, 0.2071], ["O", "4e", 0.0175, 0.121, 0.6431], ["O", "4e", 0.0411, 0.5141, 0.6398], ["O", "4e", 0.1012, 0.6109, 0.1693], ["O", "4e", 0.395, 0.0279, 0.3306], ["O", "4e", 0.4695, 0.6732, 0.348], ["O", "4e", 0.4985, 0.2485, 0.8858]], "relaxed_in": "r²SCAN", "starting_structure": "a calculated one from the Materials Project"}, "values": {"gap_slope_with_pressure_meV_per_GPa": 77.3, "gap_slope_with_log_volume_eV": -3.99, "least_direct_gap_slope_with_log_volume_eV": -3.99, "hydrostatic_bulk_modulus_GPa": 51.7}, "ground_state": {"method": "r²SCAN", "program": "dft", "energy_above_hull_meV_per_atom": 7, "band_gap_eV": 6.32, "magnetic_order": "none"}, "notes_on_the_results": {"notes": ["With 2% less and more volume (steps of 0.02 in ln V), and the shape and atoms relaxed, the pressure changes by +1.08 and −0.98 GPa, which is a bulk modulus of 51.7 GPa. Each 1% of volume changes a by 0.27%, b by 0.39% and c by 0.34%, and the angles too.", "The r²SCAN gap changes by +80 meV when squeezed and by −79 meV when stretched, so dE/d ln V is −3.99 eV and dE/dP is 77.3 meV per GPa.", "The gap stays direct, so the least direct gap has nearly the same slope.", "The remaining notes are on the crystal's structure and ground state.", "The crystal lies 7 meV per atom above another structure of this formula, a measured one (COD 8104077) in space group P2_1/c too but with its atoms arranged differently."]}, "run_times": {"this_property": ["r²SCAN relaxation in a fixed cell, 7 runs (36 atoms, 84 k-points): from 37 s (4 steps) to 68 s (6 steps) on 16 vCPUs (AMD EPYC), summing to 6.1 min.", "r²SCAN single point with band energies, 3 runs (36 atoms, 20 k-points, bands at 27 k-points): 15 s each on 16 vCPUs (AMD EPYC), summing to 45 s.", "Together these used 1.8 vCPU-hours."]}}